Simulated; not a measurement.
{"step": "CH3C* + O* → CH2C* + OH*", "face": "Ir(211)", "about": "Part of a network of reactions for the thermal atomic layer deposition of Ir on itself. The slab was cut from the crystal at rev-vdW-DF2's lattice (a = 3.859 Å), and is 8.5 Å thick, with its lowest 50% of atoms held. It has (111) terraces three atoms wide, between (100) steps. In rev-vdW-DF2's tests of this slab with Cl, CO and an adatom, a finer k-mesh than the energies' moved an energy of adsorption by up to 0.008 eV (0.4%), a wider cell (where the site was the same) by 0.009 eV (0.5%), and more held layers by 0.02 eV (1.2%), where the percentages are of those energies' mean size.", "method": "Plane-wave PAW DFT in our DFT code. rev-vdW-DF2 made the structures and vibrations, from starts that learned potentials proposed, and r²SCAN+rVV10, optB88-vdW and RPBE are single points on those structures. optB88-vdW is close kin to rev-vdW-DF2, so their agreement shows little, and RPBE has no dispersion, so it binds large fragments too weakly. A star marks what is adsorbed. Each fragment is alone in its cell on a clean face, where a film that grows is crowded and rough. Energies are electronic, with no zero-point energy unless they say so. The slab is Ir72, with its lowest 36 atoms held, in a cell of 1.09 nm² by 25 Å, with a dipole correction. Its k-mesh is 2×2 shifted for structures and 3×3 shifted for energies, which are extrapolated from a Gaussian smearing of 0.2 eV. Each energy had a search for lower electronic states. rev-vdW-DF2's also tested for a magnet, and the other methods have spin only where it found one. Wavenumbers are with the slab held still, so by the reduced mass the stretch of a bond to one of its atoms is too low, by up to about half where that atom is much the lighter. Reactants and products are each at their lowest found, and apart, from runs that aren't among those timed here. Atoms count as bonded within 1.22 times the sum of their covalent radii plus 0.1 Å, and hollows of different stacking aren't told apart.", "search": "The learned potential PET-MAD began 18 scans and 40 guesses with the bonds half made, and refined the lowest, which it also tried at 24 other places. Another learned potential climbed from 32 copies of the lowest tops. DFT tried 3 of the lowest paths, and a lower one may exist. Moves between sites and conformers are taken to be faster than the step. One calculator jumped between all these structures, which is the likely cause of any warning on its trajectory's energy.", "known_errors": ["Against 15 barriers of small molecules on Ru, Rh, Ir and NiAl, derived from measurements (three are those of functionals that match molecular beams, one of them RPBE), the mean absolute error was 0.41 eV (46% of the mean size) in rev-vdW-DF2, 0.50 (55%) in r²SCAN+rVV10, 0.35 (39%) in optB88-vdW and 0.16 (18%) in RPBE. On average rev-vdW-DF2 put the 7 from the gas 0.56 eV (77%) too low, the 5 splittings on the surface 0.29 eV (31%) too low and the 3 recombinations 0.28 eV (22%) too high. In rev-vdW-DF2, 29 differences between them of over 0.2 eV (0.87 on average) were 58% off, and 86% had the right sign. So rev-vdW-DF2 missed our pass mark (0.2 eV and 25%, with differences under 50% off and 85% right in sign). RPBE met it. Trends between faces are barely tested. No measured case had a halogen, a precursor or a large ligand, or was on Mo or a silicide.", "A random 162 steps were searched again on PET-MAD alone, about three times as hard and from another seed. In rev-vdW-DF2 its top was over 0.1 eV lower (about 14% of a typical barrier) in 24, and that much higher in 11. Only 10 of the lower ones were converged saddles that lead to the products, and those were at most 0.5 eV lower.", "As a test of the program alone, VASP made r²SCAN+rVV10 single points on the same structures for 1099 steps of smaller fragments without spin. Its barriers differed from our DFT code's by a mean 0.004 eV (0.6% of their mean size), and by at most 0.03."], "outcome": "The top is a saddle that was converged on DFT's forces, with a negative curvature along its mode. DFT relaxations from its two sides gave the structures before and after it. Those could stop at 0.05 eV/Å, so either may be a shelf and no true minimum.", "top_above_the_reactants_eV": {"rev-vdW-DF2": 1.31, "r²SCAN+rVV10": 1.3, "optB88-vdW": 1.38, "RPBE": 1.64, "range": "0.34 eV, 24% of their mean size (0.08 eV without RPBE)"}, "reaction_energy_eV": {"rev-vdW-DF2": 0.13, "r²SCAN+rVV10": 0.03, "optB88-vdW": 0.18, "RPBE": 0.24, "range": "0.21 eV, 145% of their mean size (0.15 eV without RPBE)", "signs": "too near zero to tell"}, "rates": {"about": "By transition-state theory, at kT/h over the highest in free energy of the top and the two sides, with no tunnelling, diffusion or count of equivalent paths. Where two fragments meet, a constant is per site, and is to be multiplied by both coverages. The adsorbate's atoms vibrate harmonically on a rigid slab, with imaginary modes and those under 50 cm⁻¹ raised to that, which understates the entropy of what is loosely bound.", "°C": [200, 300, 400], "forward": {"rev-vdW-DF2_zero_point_change_to_the_top_eV": -0.14, "rev-vdW-DF2_prefactor_over_the_top_at_300_°C_per_s": "1.6e+12", "log10_rate_constant_per_s": {"rev-vdW-DF2": [-0.4, 1.8, 3.4], "r²SCAN+rVV10": [-0.2, 2.0, 3.5], "optB88-vdW": [-1.1, 1.2, 2.9], "RPBE": [-3.8, -1.0, 1.0], "range": [3.6, 3.0, 2.5], "range_without_RPBE": [0.9, 0.8, 0.6]}}, "backward": {"rev-vdW-DF2_zero_point_change_to_the_top_eV": -0.14, "rev-vdW-DF2_prefactor_over_the_top_at_300_°C_per_s": "3.0e+12", "log10_rate_constant_per_s": {"rev-vdW-DF2": [1.4, 3.3, 4.7], "r²SCAN+rVV10": [0.4, 2.5, 4.0], "optB88-vdW": [1.1, 3.1, 4.5], "RPBE": [-1.0, 1.4, 3.1], "range": [2.4, 1.9, 1.6], "range_without_RPBE": [1.0, 0.8, 0.7]}}}, "in_rev-vdW-DF2": {"apart": {"CH3C*": "C to 3 Ir", "O*": "O to 2 Ir", "CH2C*": "C to 3 Ir; C to 1 Ir", "OH*": "O to 2 Ir"}, "along_the_path": {"before": {"eV_against_the_top_on_the_structures_mesh": -0.78, "parting_C2–H5_Å": 1.1, "forming_H5–O6_Å": 2.06, "bonded": "C to 3 Ir; O to 2 Ir"}, "top": {"eV_against_the_top_on_the_structures_mesh": 0.0, "parting_C2–H5_Å": 1.4, "forming_H5–O6_Å": 1.19, "bonded": "C to 3 Ir; O to 2 Ir"}, "after": {"eV_against_the_top_on_the_structures_mesh": -0.68, "parting_C2–H5_Å": 2.54, "forming_H5–O6_Å": 0.98, "bonded": "C to 3 Ir; C to 1 Ir; O to 2 Ir"}}, "at_the_top": {"bonds_to_the_slab_Å": {"C1–Ir(s)": [2.04, 2.04, 2.04], "O6–Ir(s)": [2.03, 2.03]}, "own_bonds_Å": {"C1–C2": 1.42, "C2–H3": 1.1, "C2–H4": 1.1, "C2–H5": 1.4, "H5–O6": 1.19}, "bader_charge_e": -0.82, "bader_charges_e": {"C1": -0.36, "C2": -0.13, "H3": 0.06, "H4": 0.06, "H5": 0.41, "O6": -0.86}, "work_function_eV": {"clean": 5.53, "with_it": 5.33}, "d_band_centre_of_the_bonded_atoms_when_clean_eV": -2.1, "largest_move_of_a_slab_atom_Å": 0.13, "wavenumbers_cm-1": "1364i 191 206 310 376 425 483 531 541 559 939 982 1213 1216 1263 1384 2979 3068", "structure_Å": "C1 0.00 0.00 0.20; C2 0.01 0.01 1.62; H3 -0.52 0.84 2.11; H4 0.93 -0.34 2.11; H5 -0.87 -1.07 1.78; O6 -1.61 -1.97 1.52; Ir(s) -1.35 0.53 -1.22; Ir(s) 0.79 -1.22 -1.22; Ir(s) 1.17 1.43 -0.65; Ir(s) -0.70 -3.07 0.08; Ir(s) -2.87 -1.30 0.08"}}, "run_times": ["a search for a fragment's poses with the learned potential PET-MAD (77 atoms): 149 s on 16 vCPUs (AMD EPYC).", "a search for a step's saddles with the learned potential PET-MAD (78 atoms): 322 s on 16 vCPUs (AMD EPYC).", "rev-vdW-DF2 search for a saddle and its ends in our DFT code, with the learned potential PET-MAD choosing the steps, 2 runs (78 atoms): 366 to 1,029 s each on 16 vCPUs (AMD EPYC, Intel Xeon).", "rev-vdW-DF2 relaxation of a slab in our DFT code (72 atoms): 37 s on 16 vCPUs (AMD EPYC).", "rev-vdW-DF2 single point on a slab in our DFT code, with a search for lower electronic states, 3 runs (72 to 78 atoms): 23 to 369 s each on 16 vCPUs (AMD EPYC).", "r²SCAN+rVV10 single point on a slab in our DFT code, with a search for lower electronic states, 2 runs (72 to 78 atoms): 120 to 180 s each on 16 vCPUs (AMD EPYC).", "optB88-vdW single point on a slab in our DFT code, with a search for lower electronic states, 2 runs (72 to 78 atoms): 48 to 77 s each on 16 vCPUs (AMD EPYC, Intel Xeon).", "RPBE single point on a slab in our DFT code, with a search for lower electronic states, 2 runs (72 to 78 atoms): 37 to 69 s each on 16 vCPUs (AMD EPYC, Intel Xeon).", "searches for saddles and their ends with a learned potential, and not DFT (78 atoms): 17 s on one shared H100.", "rev-vdW-DF2 force constants of an adsorbate by finite differences in our DFT code (78 atoms): 610 s on 16 vCPUs (AMD EPYC)."]}